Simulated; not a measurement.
{"step": "SiH3Cl* → SiH3* + Cl*", "covered_by": "Cl*, 14 in the cell, or 9.2 a nm²", "face": "TaSi₂(10-12)", "about": "Part of a network of reactions for the thermal atomic layer deposition of TaSi2 on itself. The slab was cut from the crystal at rev-vdW-DF2's lattice (a = 4.800, c = 6.586 Å), and is 7.6 Å thick, with its lowest 52% of atoms held and Si outermost. In rev-vdW-DF2 it had the lowest surface energy of 24 endings of 6 low-index faces that aren't polar, each in its smallest cell, at chemical potentials midway between those of the film's equilibria with its two neighbouring solids. In rev-vdW-DF2's tests of this slab with Cl, CO and an adatom, a finer k-mesh than the energies' moved an energy of adsorption by up to 0.009 eV (0.6%), a wider cell (where the site was the same) by 0.01 eV (0.7%), and more held layers by 0.06 eV (3.8%), where the percentages are of those energies' mean size.", "method": "Plane-wave PAW DFT in our DFT code. rev-vdW-DF2 made the structures and vibrations, from starts that learned potentials proposed, and r²SCAN+rVV10, optB88-vdW and RPBE are single points on those structures. optB88-vdW is close kin to rev-vdW-DF2, so their agreement shows little. RPBE has no dispersion, so it binds large fragments too weakly, to the slab and to each other. A star marks what is adsorbed. Energies are electronic, with no zero-point energy unless they say so. PET-MAD ran with D3 dispersion. The slab is Ta27Si60, with its lowest 45 atoms held, in a cell of 1.53 nm² by 27.5 Å, with a dipole correction. Its k-mesh is 2×2 shifted for structures and 3×3 shifted for energies, which are extrapolated from a Gaussian smearing of 0.2 eV. Each energy had a search for lower electronic states. rev-vdW-DF2's also tested for a magnet, and the other methods have spin only where it found one. In a bond or a structure the slab's atoms are marked (s) and the layer's (l), and z is from the slab's highest atom under the layer alone. Atoms count as bonded within 1.22 times the sum of their covalent radii plus 0.1 Å, and hollows of different stacking aren't told apart. Wavenumbers are with the slab held still, so by the reduced mass the stretch of a bond to one of its atoms is too low, by up to about half where that atom is much the lighter. The layer is held still too, so the stretch of a heavy atom's bond to one of its light atoms can be several times too low. The layer's copies are spectators, and whatever the equation names is added to them. Every structure has that same count, which stay whole on the slab but are arranged anew, and its energy is taken against the layer alone, as its own search arranged it, which needn't be the lowest way. What is added can squeeze the spectators into the rest of a small cell, which can cost more than on a wide face at this coverage. Only a metal atom that is added, bare or in a complex, may bond to spectators, and not if one of its ligands is their like. Any other bond to one counts as another species, and so as another step. Whether such a layer would form, or last at a process's temperature, isn't tested here. Each reactant and product is at its lowest found, in a cell of its own with the whole layer. But SiH3Cl* was sought by landing the free molecule, so a lower form may lie behind a barrier. A path may pass through such a form, and the values still count from the given one.", "the_layer_alone_in_rev-vdW-DF2": {"copies_by_their_bonds": {"Cl to 1 Si and 1 Ta": 8, "Cl to 1 Si": 6}, "it_rebuilds_the_face": "It moves atoms of the slab by up to about 1.4 Å."}, "search": "The learned potential PET-MAD began 18 scans and 40 guesses with the bonds half made, tried tops in 112 further arrangements of the spectators, and refined the lowest. DFT tried 2 of its lowest paths, and a lower one may exist. Moves between sites, of the spectators too, are taken to be faster than the step.", "known_errors": ["Against 15 barriers of small molecules on Ru, Rh, Ir and NiAl, derived from measurements (three are those of functionals that match molecular beams, one of them RPBE), the mean absolute error was 0.41 eV (46% of the mean size) in rev-vdW-DF2, 0.50 (55%) in r²SCAN+rVV10, 0.35 (39%) in optB88-vdW and 0.16 (18%) in RPBE. On average rev-vdW-DF2 put the 7 from the gas 0.56 eV (77%) too low, the 5 splittings on the surface 0.29 eV (31%) too low and the 3 recombinations 0.28 eV (22%) too high. In rev-vdW-DF2, 29 differences between them of over 0.2 eV (0.87 on average) were 58% off, and 86% had the right sign. So rev-vdW-DF2 missed our pass mark (0.2 eV and 25%, with differences under 50% off and 85% right in sign). RPBE met it. Trends between faces are barely tested. No measured case had a halogen, a precursor or a large ligand, or was on Mo or a silicide.", "That check is of clean faces. Among spectators only two values were checked, water's binding among O on Ru and CO's barrier to burning among O on Rh (with 0.44 of a layer, against the measured 0.5), and the mean absolute error was 0.18 eV (20% of the mean size) in rev-vdW-DF2, 0.33 (37%) in r²SCAN+rVV10, 0.18 (21%) in optB88-vdW and 0.27 (30%) in RPBE. These are too few for a pass.", "A lower arrangement may exist. A fragment that is no step's reactant has seldom had such a start.", "Of 161 random states and tops on covered faces, a search twice as long from another seed found one lower by over 0.1 eV for 29 (18%), by 1.12 eV at most, and only a higher one for 25. It found one for 1 of the 2 that had none.", "In 14 random cases with no spin in the narrower cells, VASP's r²SCAN+rVV10 gave the saddles' heights over their two ends within 0.008 eV of this program's on average (1.0% of their mean size), and 0.04 eV at worst."], "outcome": "The top is a saddle that was converged on DFT's forces, with a negative curvature along its mode. DFT relaxations from its two sides gave the structures before and after it. Those could stop at 0.05 eV/Å, so either may be a shelf and no true minimum.", "top_above_the_reactants_eV": {"covered": {"rev-vdW-DF2": 2.85, "r²SCAN+rVV10": 2.98, "optB88-vdW": 2.96, "RPBE": 4.04, "range": "1.19 eV, 37% of their mean size (0.13 eV without RPBE)"}, "clean": {"rev-vdW-DF2": 0.25, "r²SCAN+rVV10": 0.27, "optB88-vdW": 0.3, "RPBE": 0.27}}, "top_above_the_free_molecule_eV": {"covered": {"r²SCAN+rVV10": 2.73, "optB88-vdW": 2.6, "RPBE": 4.17, "signs": "agree"}, "clean": {"rev-vdW-DF2": -0.71, "r²SCAN+rVV10": -0.76, "optB88-vdW": -0.5, "RPBE": 0.08}}, "top_above_the_products_eV": {"covered": {"r²SCAN+rVV10": 1.4, "optB88-vdW": 1.4, "RPBE": 1.22}, "clean": {"rev-vdW-DF2": 0.77, "r²SCAN+rVV10": 0.88, "optB88-vdW": 0.9, "RPBE": 0.68}}, "reaction_energy_eV": {"covered": {"rev-vdW-DF2": 1.31, "r²SCAN+rVV10": 1.58, "optB88-vdW": 1.56, "RPBE": 2.82, "range": "1.51 eV, 83% of their mean size (0.27 eV without RPBE)", "signs": "agree"}, "clean": {"rev-vdW-DF2": -0.52, "r²SCAN+rVV10": -0.61, "optB88-vdW": -0.6, "RPBE": -0.4}}, "rise_of_the_top_from_the_clean_face_eV": {"rev-vdW-DF2": 3.3, "r²SCAN+rVV10": 3.49, "optB88-vdW": 3.1, "RPBE": 4.09, "range": "0.99 eV, 28% of their mean size (0.39 eV without RPBE)", "signs": "agree"}, "rates": {"about": "By transition-state theory, at kT/h over the highest in free energy of the top and the two sides, with no tunnelling, diffusion or count of equivalent paths. Where two fragments meet, a constant is per site, and is to be multiplied by both coverages. The adsorbate's atoms vibrate harmonically on a rigid slab, with imaginary modes and those under 50 cm⁻¹ raised to that, which understates the entropy of what is loosely bound. They leave out the layer's own vibrations and the entropy of its arrangements.", "°C": [200, 300, 400], "forward": {"rev-vdW-DF2_zero_point_change_to_the_top_eV": 0.0, "rev-vdW-DF2_prefactor_over_the_top_at_300_°C_per_s": "3.3e+10", "log10_rate_constant_per_s": {"rev-vdW-DF2": [-19.8, -14.5, -10.8], "r²SCAN+rVV10": [-21.1, -15.6, -11.7], "optB88-vdW": [-21.0, -15.5, -11.6], "RPBE": [-32.5, -25.0, -19.7], "range": [12.7, 10.5, 8.9], "range_without_RPBE": [1.3, 1.1, 0.9]}}, "backward": {"rev-vdW-DF2_zero_point_change_to_the_top_eV": -0.02, "rev-vdW-DF2_prefactor_over_the_top_at_300_°C_per_s": "9.9e+12", "log10_rate_constant_per_s": {"rev-vdW-DF2": [-3.3, -0.4, 1.6], "r²SCAN+rVV10": [-1.8, 0.8, 2.7], "optB88-vdW": [-1.8, 0.8, 2.7], "RPBE": [0.1, 2.4, 4.0], "range": [3.4, 2.8, 2.4], "range_without_RPBE": [1.5, 1.2, 1.1]}}, "from_the_gas": {"about": "Of an ideal gas that is trapped at every collision, and then either leaves or takes this step, on 15 sites a nm². It assumes a free way to where the path begins, which may be a ready hole in the layer, so the real chance may be orders of magnitude lower.", "collisions_per_site_and_s_at_10_Pa": [9900.0, 9000.0, 8300.0], "log10_chance_per_collision_if_the_way_in_is_free": {"rev-vdW-DF2": [-32.5, -27.5, -23.9], "r²SCAN+rVV10": [-34.0, -28.7, -25.0], "optB88-vdW": [-32.6, -27.6, -24.0], "RPBE": [-49.3, -41.4, -35.7], "range": [16.8, 13.9, 11.8], "range_without_RPBE": [1.5, 1.2, 1.1]}}}, "in_rev-vdW-DF2": {"apart": {"SiH3Cl*": "it lies clear of the slab", "Cl*": "Cl to 1 Si and 1 Ta", "SiH3*": "Si to 1 Si and 1 Ta; H to 1 Ta"}, "along_the_path": {"before": {"eV_against_the_top_on_the_structures_mesh": -2.29, "parting_Si1–Cl5_Å": 2.08, "bonded": "it lies clear of the slab"}, "top": {"eV_against_the_top_on_the_structures_mesh": 0.0, "bonded": "Cl to 2 Ta"}, "after": {"eV_against_the_top_on_the_structures_mesh": -1.5, "parting_Si1–Cl5_Å": 3.11, "bonded": "Si to 1 Si; Cl to 2 Ta"}}, "at_the_top": {"bonds_to_the_slab_Å": {"Cl5–Ta(s)": [2.61, 2.61]}, "own_bonds_Å": {"Si1–H2": 1.49, "Si1–H3": 1.49, "Si1–H4": 1.49}, "bader_charge_e": -0.25, "bader_charges_e": {"Si1": 2.23, "H2": -0.62, "H3": -0.63, "H4": -0.63, "Cl5": -0.6}, "work_function_eV": {"the_layer_alone": 5.46, "with_it": 5.08}, "wavenumbers_cm-1": "83i 111 137 161 212 264 404 457 513 790 912 944 2146 2193 2201", "to_the_nearest_spectators_Å": ["Si1–Cl(l) 2.97", "Cl5–Cl(l) 2.98", "Si1–Cl(l) 3.05"], "structure_Å": "Si1 0.00 0.00 2.09; H2 1.47 -0.15 2.24; H3 -0.51 1.30 2.61; H4 -0.71 -1.14 2.73; Cl5 -1.98 -0.09 0.43; Ta(s) -1.91 1.45 -1.68; Ta(s) -0.56 -1.34 -1.37; Cl(l) 0.65 -2.48 0.60; Cl(l) -4.84 0.33 1.17; Cl(l) 1.25 2.41 0.71"}}, "notes": ["SiH3Cl* is bound differently on the clean face (Si to 1 Si and 2 Ta; H to 1 Ta (×2)), so the two faces' values are of unlike states.", "The two faces' tops are bound in unlike ways, so their difference includes a change of path.", "In RPBE the reactant lies above the free molecule at this structure, so barriers and rates from that state mean little there."], "doubts": ["Some of these results are doubtful; see the notes after them."], "notes_on_the_results": {"doubts": ["SiH3Cl*, with the layer, moves an atom of the slab by about 2.01 Å, so it doesn't simply lie on the face as that was cut.", "On PET-MAD 7 of 40 starts of SiH3Cl* on the clean face broke up, so it may split as it lands. Its state is only the lowest that stayed whole.", "Cl*, with the layer, moves an atom of the slab by about 1.52 Å, so it doesn't simply lie on the face as that was cut.", "In rev-vdW-DF2 2 of 5 starts of Cl* didn't stay as they were. The lowest of those moved an atom of the surface by 2.3 Å, 0.40 eV below the given state, which may be short-lived.", "SiH3*, with the layer, moves an atom of the slab by about 1.43 Å, so it doesn't simply lie on the face as that was cut.", "The top, with the layer, moves an atom of the slab by about 1.66 Å, so it doesn't simply lie on the face as that was cut.", "The layer itself may not last. In rev-vdW-DF2 a structure of it in which one of the slab's atoms left its site lay 0.32 eV lower, and was set aside."]}, "run_times": ["a search for a fragment's layers with the learned potential PET-MAD (108 atoms): 3,490 s on 16 vCPUs (AMD EPYC).", "anneals by molecular dynamics, and relaxations with a learned potential, and not DFT (101 atoms): 125 s on one shared H100.", "relaxations with a learned potential, and not DFT (101 atoms): 1 s on one shared H100.", "rev-vdW-DF2 relaxation of a slab in our DFT code, 5 runs (101 atoms): 120 to 477 s each on 16 vCPUs (AMD EPYC, Intel Xeon).", "rev-vdW-DF2 single point on a slab in our DFT code, with a search for lower electronic states, 4 runs (101 to 106 atoms): 53 to 532 s each on 16 vCPUs (AMD EPYC).", "a search for a fragment's poses with the learned potential PET-MAD (92 atoms): 499 s on 16 vCPUs (AMD EPYC).", "a search for a step's saddles with the learned potential PET-MAD, 2 runs (92 to 106 atoms): 617 to 2,340 s each on 16 vCPUs (AMD EPYC, Intel Xeon).", "a search for a fragment's poses among spectators with the learned potential PET-MAD (106 atoms): 906 s on 16 vCPUs (AMD EPYC).", "rev-vdW-DF2 search for a saddle and its ends in our DFT code, with the learned potential PET-MAD choosing the steps (106 atoms): 2,197 s on 16 vCPUs (AMD EPYC).", "r²SCAN+rVV10 single point on a slab in our DFT code, with a search for lower electronic states, 2 runs (101 to 106 atoms): 264 to 284 s each on 16 vCPUs (AMD EPYC).", "optB88-vdW single point on a slab in our DFT code, with a search for lower electronic states, 2 runs (101 to 106 atoms): 117 to 257 s each on 16 vCPUs (AMD EPYC, Intel Xeon).", "RPBE single point on a slab in our DFT code, with a search for lower electronic states, 2 runs (101 to 106 atoms): 97 to 110 s each on 16 vCPUs (AMD EPYC, Intel Xeon).", "rev-vdW-DF2 force constants of an adsorbate by finite differences in our DFT code (106 atoms): 934 s on 16 vCPUs (Intel Xeon)."]}